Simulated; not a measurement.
{"formula": "Ca2FeO3Cl", "space_group": "P4/nmm", "property": "magnetic ground state among collinear orders", "method": {"name": "r²SCAN+U (U = 2.5 eV on Fe)", "program": "dft", "known_error": "On oxides and halides with a U in our tests, it told rightly whether a magnet has a net moment or is an antiferromagnet in 158 of 184, missed measured ordered moments by 0.3 μB on average, and gave an order to 10 of 11 that really have none. Its competing phases and elements may have used one too. Put on one zero, their energies agreed within 0.13 meV per atom in nine of ten, but about one magnetic run in fifty ended in another state."}, "notes": ["The moments are spins alone, and a site's is that within a sphere whose radius is about 0.4 of its atom's shortest bond.", "A label such as O1 counts that element's sites, in the structure's order.", "In our tests on oxides, the gap in r²SCAN with a U missed measured ones by 0.5 eV on average, and was about as often too wide as too narrow."], "caution": "Some of these results are doubtful; see the notes after them.", "structure": {"origin_choice": 2, "cell": {"a": 3.831, "c": 13.763}, "sites": [["Ca", "2c", 0.25, 0.25, 0.0934], ["Ca", "2c", 0.25, 0.25, 0.3376], ["Fe", "2c", 0.25, 0.25, 0.7945], ["O", "2c", 0.25, 0.25, 0.932], ["O", "4f", 0.75, 0.25, 0.2302], ["Cl", "2c", 0.25, 0.25, 0.5791]], "relaxed_in": "r²SCAN+U (U = 2.5 eV on Fe)", "starting_structure": "a measured one from the Crystallography Open Database"}, "values": {"magnetic_order": "antiferromagnetic", "kind_of_order_is_decided_in_this_method": true, "net_moment_μB_per_formula_unit": 0.0, "site_moments_μB": {"Fe": [3.77, -3.77], "O1": [0.17, -0.17]}, "list_of_orders": [{"order": "the ground state's order (spins opposed in all of the Fe–Fe pairs at 3.86 Å, half at 6.25 Å and half at 8.48 Å)", "energy_meV_per_magnetic_atom": -218}, {"order": "spins opposed in half of the Fe–Fe pairs at 3.86 Å, half at 6.25 Å and half at 8.48 Å", "energy_meV_per_magnetic_atom": -120}, {"order": "spins opposed in none of the Fe–Fe pairs at 3.86 Å, all at 6.25 Å and all at 8.48 Å", "energy_meV_per_magnetic_atom": -1.5}, {"order": "spins opposed in none of the Fe–Fe pairs at 3.86 Å, all at 6.25 Å and none at 8.48 Å", "energy_meV_per_magnetic_atom": -1.5}, {"order": "parallel spins", "energy_meV_per_magnetic_atom": 0}]}, "measured": ["The measured magnetic order is antiferromagnetic, with k = (1/2, 1/2, 0), at 4 K, by neutron powder diffraction, on a polycrystal (May et al., Physical Review Materials, 2025).", "The measured ordered moment of its Fe atoms is 3.89 μB, at 4 K, by neutron diffraction, on a powder (May et al., Physical Review Materials, 2025).", "A real order can be non-collinear, or repeat over a longer distance than any of the few arrangements that are calculated.", "An ordered moment that is measured by neutrons includes the orbital part, and in an antiferromagnet is lowered by zero-point fluctuations of the spins, while a calculated one is the spin within a sphere."], "ground_state": {"method": "r²SCAN+U", "program": "dft", "energy_above_hull_meV_per_atom": 6}, "notes_on_the_results": {"notes": ["By their coarse meshes of k-points, the list's energies can be several meV off.", "Spins are opposed in all of the Fe–Fe pairs at 3.83 Å and in none at 5.42 Å. The spins form alternating (110) layers, 2.7 Å apart. The pairs that O bridges at over 140° are Fe–O–Fe at 3.83 Å (160°), all opposed.", "This is the lowest state found from seven collinear starts. The list's distances and energies, per Fe, are from rougher runs with fewer k-points, on the structure relaxed from parallel spins. With the two compared states relaxed and with the full k-points, this state lies 223 meV per Fe below parallel spins. The list leaves out further states, from 0.0 up."]}}